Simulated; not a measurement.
{"series": "WOF* → WF* + O* on tetragonal WSi₂(112)", "what_changes": "the layer that covers the face", "about": "These values are gathered from the members' own records, and the series may have further members that aren't given here. A pair of members is compared in the methods that have both. The methods disagree on it if two put it in opposite orders, each by more than any stated margin, and it's otherwise too close to tell if one is within that margin. Signs are counted likewise. A percentage is null where the mean size is within the margin. Agreement between methods doesn't show that they're right.", "quantities": [{"quantity": "the top above the reactants, in eV", "methods_and_checks": ["Plane-wave PAW DFT. rev-vdW-DF2 made the structures and vibrations, from starts that learned potentials proposed, and r²SCAN+rVV10, optB88-vdW and RPBE are single points on those structures. optB88-vdW is close kin to rev-vdW-DF2, so their agreement shows little. RPBE has no dispersion, so it binds large fragments too weakly, to the slab and to each other. A star marks what is adsorbed. Energies are electronic, with no zero-point energy unless they say so. PET-MAD ran with D3 dispersion. A covered cell keeps its whole layer, and no barrier to getting through that is counted. Against 15 barriers of small molecules on Ru, Rh, Ir and NiAl, derived from measurements (three are those of functionals that match molecular beams, one of them RPBE), the mean absolute error was 0.41 eV (46% of the mean size) in rev-vdW-DF2, 0.50 (55%) in r²SCAN+rVV10, 0.35 (39%) in optB88-vdW and 0.16 (18%) in RPBE. On average rev-vdW-DF2 put the 7 from the gas 0.56 eV (77%) too low, the 5 splittings on the surface 0.29 eV (31%) too low and the 3 recombinations 0.28 eV (22%) too high. In rev-vdW-DF2, 29 differences between them of over 0.2 eV (0.87 on average) were 58% off, and 86% had the right sign. So rev-vdW-DF2 missed our pass mark (0.2 eV and 25%, with differences under 50% off and 85% right in sign). RPBE met it. Trends between faces are barely tested. No measured case had a halogen, a precursor or a large ligand, or was on Mo or a silicide. That check is of clean faces. Among spectators only two values were checked, water's binding among O on Ru and CO's barrier to burning among O on Rh (with 0.44 of a layer, against the measured 0.5), and the mean absolute error was 0.18 eV (20% of the mean size) in rev-vdW-DF2, 0.33 (37%) in r²SCAN+rVV10, 0.18 (21%) in optB88-vdW and 0.27 (30%) in RPBE. These are too few for a pass."], "members": [{"member": "none", "rev-vdW-DF2": 1.26, "r²SCAN+rVV10": 1.4, "optB88-vdW": 1.22, "RPBE": 1.12}, {"member": "F*, 12 in the cell, or 9.6 a nm²", "note": "Its own record lists doubts. ", "rev-vdW-DF2": 1.69, "r²SCAN+rVV10": 1.65, "optB88-vdW": 1.65, "RPBE": 1.51}, {"member": "O*, 12 in the cell, or 9.6 a nm²", "note": "Its own record lists doubts. ", "r²SCAN+rVV10": 2.13, "optB88-vdW": 2.1}]}]}